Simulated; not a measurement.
{"material": "amorphous Si₆₀Al₁₈Zr₁₃Mg₉ oxide", "family": "silicate glasses and oxynitrides", "design": {"base": "Si", "second": "Al", "second_percent": 18, "third": "Zr", "third_percent": 13, "fourth": "Mg", "fourth_percent": 9, "nitrogen": 0}, "nominal_atomic_percent": {"Al": 6.38, "Mg": 3.19, "O": 64.54, "Si": 21.28, "Zr": 4.61}, "method": "One cell of this glass, which learned potentials quenched from the melt and DFT then relaxed. One cell's values scatter about the glass's. Springs kept the hot anions from pairing. So fast a quench leaves more disorder than a real glass has, and the composition may really crystallise or unmix. VASP then calculated the cells in r²SCAN+rVV10 at one k-point, without spin. A cell counts as relaxed if no force is over 0.15 eV/Å. A learned potential proposes how the ions follow a strain or a field, and directions in which it slides are pinned. That can leave one cell's modulus a fifth too high. The moduli are Voigt's averages, an upper bound. Neighbours are counted within 1.32 times the cation's usual distance to its three nearest anions, and their means are over the cations. The mean bond length averages each kind of bond's median. The formation energy is from the elements' crystals and molecules, whose runs had their own cutoff and k-meshes, with no correction. The electrons' responses are plain r²SCAN's. The spectrum is of independent electrons on a finer mesh, with the empty bands raised by HSE06's shift. Tauc's line is fitted where α is 30,000 to 200,000 per cm, and no gap is given where it ends well below the cells' lowest transitions. The index is at 633 nm, from ε∞ in a finite field, with that spectrum's dispersion.", "check_against_measurements": {"summary": "Against measurements on dense films and bulk glasses of oxides and oxynitrides, this method's mean error, and its root-mean-square error in a change, were: density 1% low and 5% (45 cases); Young's modulus 18% low and 21% (29 cases); index 1% high and 3% (34 cases); dielectric constant κ 3% low and 37% (76 cases); Tauc gap 13% low and 23% (31 cases, and 1 with no value). Over amorphous materials of all sorts, they were 1% high and 2% for 50 bond lengths, and 1% high and 13% for 53 coordination numbers. No formation energy or thermal conductivity was compared.", "properties": {"density": {"bar": "met", "least_change_taken_as_resolved": "12%"}, "Young's modulus": {"bar": "missed, with an error in a change of 21% (23% among films), against a bar of 11% and 64% for predicting no change", "least_change_taken_as_resolved": "26%"}, "refractive index": {"bar": "missed, with an error in a change of 4.1% among films, against a bar of 3.5% and 19% for predicting no change", "least_change_taken_as_resolved": "7%"}, "dielectric constant κ": {"bar": "missed, with an error in a change of 37% (45% among films), against a bar of 15% and 90% for predicting no change", "least_change_taken_as_resolved": "45%"}, "Tauc gap": {"bar": "missed, with an error in a change of 23%, against a bar of 9% and 39% for predicting no change", "least_change_taken_as_resolved": "26%"}, "mean bond length": {"bar": "missed, with an error in a change of 2.7% among films, against a bar of 2% and 22% for predicting no change", "least_change_taken_as_resolved": "4%"}, "mean coordination number": {"bar": "missed, with an error in a change of 13% (15% among films), against a bar of 10% and 69% for predicting no change", "least_change_taken_as_resolved": "17%"}}}, "atoms_in_the_cell": {"Al": 8, "Mg": 3, "O": 65, "Si": 21, "Zr": 4}, "density_g_per_cm3": 2.974, "youngs_modulus_gpa": 96.714, "mean_coordination": 4.5, "mean_bond_length_angstrom": 1.781, "formation_energy_ev_per_atom": -3.066, "bulk_modulus_gpa": 66.844, "shear_modulus_gpa": 38.413, "failures": [], "structure_from_the_learned_potential": {"cubic_cell_side_angstrom": 10.958, "positions_angstrom": {"Al": [[8.904, 10.808, 3.017], [3.98, 10.459, 0.035], [9.978, 8.725, 0.946], [10.374, 1.304, 5.417], [0.706, 0.01, 0.719], [6.97, 8.989, 3.553], [7.252, 10.24, 0.433], [9.35, 7.064, 4.886]], "Mg": [[5.898, 4.918, 7.718], [5.033, 2.081, 6.082], [3.473, 5.588, 10.267]], "O": [[6.716, 1.206, 6.925], [10.309, 7.199, 3.446], [7.948, 3.912, 4.385], [1.652, 7.844, 2.308], [7.445, 9.331, 6.851], [4.05, 6.972, 3.6], [9.871, 8.37, 6.064], [8.679, 1.426, 8.685], [9.766, 0.004, 6.382], [2.749, 1.698, 8.354], [1.544, 0.486, 2.138], [6.6, 7.287, 10.385], [8.114, 2.866, 2.145], [9.206, 1.387, 3.923], [10.268, 6.995, 0.688], [10.429, 0.678, 10.669], [5.521, 9.442, 4.471], [4.456, 0.15, 6.229], [4.355, 6.211, 8.636], [4.708, 1.049, 0.447], [1.284, 5.303, 2.771], [2.076, 2.776, 3.278], [5.45, 3.067, 4.584], [1.012, 4.299, 5.185], [7.259, 3.66, 8.072], [3.484, 0.479, 3.879], [4.638, 6.53, 0.995], [1.643, 6.997, 4.738], [3.981, 10.498, 9.11], [5.008, 8.559, 7.553], [2.286, 7.866, 7.909], [3.061, 9.109, 5.008], [10.846, 7.142, 9.038], [1.838, 6.77, 10.839], [9.093, 2.988, 10.688], [10.411, 3.551, 3.232], [9.656, 5.57, 5.629], [7.42, 10.14, 2.284], [4.411, 3.475, 7.388], [6.233, 7.708, 2.259], [0.133, 2.54, 9.024], [1.341, 10.388, 8.154], [8.488, 8.984, 0.102], [3.279, 8.913, 0.524], [7.608, 7.532, 4.565], [10.141, 10.129, 2.017], [0.682, 9.161, 0.271], [0.084, 4.747, 7.596], [4.189, 3.349, 10.04], [9.993, 2.876, 6.018], [6.423, 3.195, 0.257], [2.215, 0.259, 10.588], [7.669, 0.938, 0.415], [0.168, 4.848, 10.273], [5.567, 9.466, 0.513], [2.242, 4.243, 8.922], [8.402, 9.874, 4.469], [5.943, 5.169, 3.09], [3.993, 6.902, 6.123], [9.589, 9.284, 8.554], [6.871, 10.003, 9.415], [7.224, 6.816, 7.747], [0.962, 0.929, 4.74], [6.184, 5.408, 5.721], [5.97, 1.575, 9.163]], "Si": [[5.73, 7.835, 0.608], [8.927, 2.991, 3.5], [9.82, 1.837, 9.774], [3.414, 3.145, 8.575], [0.197, 6.442, 10.441], [0.891, 6.8, 3.283], [0.996, 3.929, 3.608], [1.912, 8.19, 0.765], [0.595, 4.064, 8.929], [5.322, 2.23, 10.544], [6.364, 4.328, 4.476], [10.597, 4.369, 6.092], [2.447, 0.223, 8.974], [1.994, 1.134, 3.513], [7.297, 2.105, 8.173], [3.787, 7.424, 7.723], [3.155, 7.51, 4.846], [8.857, 9.71, 6.045], [4.152, 10.31, 4.845], [5.167, 6.445, 2.591], [7.85, 2.502, 0.63]], "Zr": [[6.317, 7.432, 6.178], [5.713, 10.559, 7.882], [7.931, 8.345, 9.07], [0.319, 8.684, 7.804]]}}, "structure_relaxed_by_dft": {"cubic_cell_side_angstrom": 10.843, "positions_angstrom": {"Al": [[8.878, 10.655, 3.133], [3.981, 10.482, 0.084], [9.942, 8.449, 1.313], [10.322, 1.351, 5.381], [0.649, 10.77, 0.805], [6.878, 8.91, 3.582], [7.27, 10.094, 0.481], [9.271, 7.161, 4.67]], "Mg": [[5.782, 4.82, 7.628], [4.981, 1.986, 5.948], [3.524, 5.409, 10.233]], "O": [[6.653, 1.176, 6.834], [10.23, 7.497, 3.18], [7.901, 3.89, 4.406], [1.862, 7.721, 2.265], [7.192, 9.257, 6.667], [3.944, 6.728, 3.632], [9.864, 8.258, 5.944], [8.571, 1.368, 8.602], [9.768, 0.049, 6.33], [2.676, 1.65, 8.349], [1.667, 0.382, 2.126], [6.206, 7.441, 10.308], [8.027, 2.894, 2.146], [9.12, 1.385, 3.934], [10.224, 6.754, 0.844], [10.431, 0.675, 10.497], [5.425, 9.303, 4.484], [4.359, 0.095, 6.272], [4.287, 6.054, 8.562], [4.522, 1.247, 0.487], [1.199, 5.284, 2.668], [2.147, 2.773, 3.078], [5.4, 3.022, 4.479], [1.159, 4.207, 5.08], [7.198, 3.64, 8.004], [3.541, 0.509, 3.897], [4.44, 6.33, 1.01], [1.503, 6.938, 4.678], [3.98, 10.367, 9.065], [4.866, 8.418, 7.51], [2.143, 7.653, 7.892], [2.967, 8.977, 4.962], [10.38, 7.278, 9.134], [1.805, 6.646, 10.617], [9.061, 2.956, 10.587], [10.356, 3.466, 3.16], [9.775, 5.608, 5.157], [7.446, 9.991, 2.325], [4.352, 3.364, 7.232], [5.89, 7.752, 2.232], [0.056, 2.558, 8.735], [1.313, 10.215, 8.09], [8.529, 8.761, 0.264], [3.503, 8.602, 0.394], [7.5, 7.411, 4.453], [10.118, 10.093, 2.039], [0.738, 8.964, 0.377], [0.039, 4.91, 7.395], [4.155, 3.423, 9.862], [9.929, 2.95, 5.912], [6.407, 3.241, 0.213], [2.203, 0.096, 10.536], [7.601, 0.931, 0.446], [0.077, 4.818, 10.021], [5.507, 9.64, 0.625], [2.166, 4.202, 8.691], [8.376, 9.724, 4.557], [5.982, 5.145, 3.024], [3.837, 6.747, 6.102], [9.204, 9.197, 8.022], [6.942, 9.826, 9.377], [7.166, 6.741, 7.747], [1.03, 1.042, 4.68], [6.1, 5.355, 5.676], [5.902, 1.548, 9.088]], "Si": [[5.233, 7.973, 0.623], [8.854, 2.973, 3.495], [9.747, 1.814, 9.63], [3.343, 3.107, 8.422], [0.131, 6.37, 10.351], [0.883, 6.791, 3.17], [1.049, 3.881, 3.494], [2.012, 8.005, 0.698], [0.531, 4.077, 8.671], [5.265, 2.302, 10.427], [6.313, 4.292, 4.419], [10.572, 4.425, 5.877], [2.435, 0.153, 8.916], [2.073, 1.151, 3.451], [7.215, 2.082, 8.079], [3.68, 7.264, 7.684], [3.052, 7.366, 4.814], [8.807, 9.603, 6.259], [4.083, 10.166, 4.873], [5.059, 6.334, 2.549], [7.799, 2.495, 0.637]], "Zr": [[6.247, 7.359, 6.162], [5.735, 10.381, 7.846], [7.915, 8.065, 9.221], [0.278, 8.558, 7.691]]}}, "run_times": ["melt and quench on the learned potential PET-MAD-S 1.6 (with VASP's single points, to correct its pressure), 6 runs (96 to 101 atoms): 2,696 to 6,719 s each on 4 vCPUs (AMD EPYC, Intel Xeon).", "r²SCAN+rVV10 relaxation in VASP, 6 runs (96 to 101 atoms): 297 to 882 s each on 16 vCPUs (AMD EPYC, Intel Xeon).", "r²SCAN response to a field in VASP, 4 runs (96 to 99 atoms): 1,029 to 1,917 s each on 16 vCPUs (AMD EPYC).", "r²SCAN response to a field in VASP (again, by damped steps, as the Born charges had missed their sum rule) (99 atoms): 2,568 s on 16 vCPUs (AMD EPYC).", "r²SCAN+rVV10 force constants in VASP, 4 runs (96 to 99 atoms): 370 to 912 s each on 16 vCPUs (AMD EPYC, Intel Xeon).", "r²SCAN+rVV10 elastic constants in VASP, 6 runs (96 to 101 atoms): 657 to 1,467 s each on 16 vCPUs (AMD EPYC, Intel Xeon).", "HSE06 levels in VASP, 4 runs (96 to 99 atoms): 139 to 175 s each on 16 vCPUs (AMD EPYC).", "r²SCAN optical spectrum in VASP, 4 runs (96 to 99 atoms): 580 to 753 s each on 16 vCPUs (AMD EPYC)."]}